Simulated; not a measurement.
{"formula": "TaSbO4", "space_group": "Pnna", "property": "orbital make-up of the electronic states", "method": {"name": "r²SCAN, with Löwdin's projections of the states", "program": "our DFT code", "known_error": "In our tests on 61 crystals, our DFT code and VASP agreed within 0.05 eV on a centre and 1 point on a share nine times in ten, but another choice of orbitals often changes a share by 10 to 60% of itself, and typically moves a centre by 0.1 eV, or by 0.3 for an early metal's d and 0.7 for a metal's p."}, "notes": ["Our DFT code projects the states on free atoms' orbitals, made orthogonal by Löwdin's method, and our own script averages over energy, so counts and shares are approximate.", "A shell's centre is the mean energy of the middle 80% of its filled states, over all its element's atoms, and its marks are the means around their 10% and 90% points. Its count includes its share of the bonds, so a formally empty shell has one too.", "What a shell has below the lowest energy that is counted, as in the 2s bands of N, O and F, is left out, so its count can be short.", "Energies are from the valence-band top, and states are counted down to −12 eV, or −17 for Sb 5s. A shell may have gaps between its marks, so its centre is a mean and needn't be a level. Weight in a distant band can pull a mark far out, and the centre too.", "The shares of the highest filled and the lowest empty state are means over any states that are degenerate with them. Those within 0.3 eV can differ, since a flatter band nearby can outweigh that state.", "The rest of the states lies in shells that aren't named, such as most elements' outer s, or in no orbital, as between the atoms. Most metals' empty p shells aren't projected on, so their neighbours' counts and shares take in part of that weight.", "These states are calculated without spin–orbit coupling, which would split Sb 5p and Ta 5d.", "The remaining notes are on the crystal's structure and ground state.", "In a wide-gap oxide of Ti, V, Nb, Ta, Mo or W, the gap in r²SCAN is typically 0 to 15% below the measured edge of absorption, by our tests."], "structure": {"cell": {"a": 5.56, "b": 11.886, "c": 4.97}, "sites": [["Ta", "4d", 0.1236, 0.25, 0.25], ["Sb", "4c", 0.25, 0, 0.6958], ["O", "8e", 0.0808, 0.0948, 0.4165], ["O", "8e", 0.1513, 0.6991, 0.5076]], "relaxed_in": "r²SCAN", "starting_structure": "a calculated one from the Materials Project"}, "values": {"filled_shells": {"Ta 5d": {"electrons_per_atom": 2.3, "centre_eV": -4.06, "lower_mark_eV": -5.9, "upper_mark_eV": -1.9}, "Sb 5s": {"electrons_per_atom": 1.6, "centre_eV": -5.87, "lower_mark_eV": -9.2, "upper_mark_eV": -0.5}, "Sb 5p": {"electrons_per_atom": 1.4, "centre_eV": -3.7, "lower_mark_eV": -5.8, "upper_mark_eV": -0.6}, "O 2p": {"electrons_per_atom": 4.9, "centre_eV": -3.0, "lower_mark_eV": -5.9, "upper_mark_eV": -1.0}}, "shares_within_0.3_eV_of_the_valence_band_top_percent": {"O 2p": 63, "Sb 5s": 19, "Sb 5p": 13, "Ta 5d": 2, "the rest": 2}, "shares_within_0.3_eV_of_the_conduction_band_bottom_percent": {"Ta 5d": 69, "Sb 5p": 17, "O 2p": 8, "the rest": 5}, "shares_of_the_highest_filled_state_percent": {"O 2p": 65, "Sb 5s": 19, "Sb 5p": 12, "Ta 5d": 3, "the rest": 1}, "shares_of_the_lowest_empty_state_percent": {"Ta 5d": 63, "Sb 5p": 23, "O 2p": 8, "the rest": 6}}, "ground_state": {"method": "r²SCAN", "program": "our DFT code", "energy_above_hull_meV_per_atom": 0, "magnetic_order": "none"}, "run_times": {"this_property": ["Our DFT code, r²SCAN single point with density of states (24 atoms, 75 k-points, 550-point k-mesh for the density of states): 33 s on 16 vCPUs (AMD EPYC)."]}}